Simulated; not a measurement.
{"material": "amorphous As₁₆Te₅₈Se₂₆", "nominal_atomic_percent": {"As": 16.0, "Se": 26.0, "Te": 58.0}, "how_its_cells_were_made": "A learned potential (a NEP) cooled 6 melts of about 100 atoms (starting temperature 1200 K) at 0.7 K/ps, under 0.3 GPa, and another, PET-MAD, annealed them. VASP, in r²SCAN+rVV10 without spin, then relaxed each glass's atoms and volume at 0 K. The melts were cooled under a load, which was chosen to bring six trial glasses near their measured densities. So fast a quench leaves more disorder than a real glass has, and the composition may really crystallise or unmix.", "cell": "Number 3 of 6. One cell's values scatter about the glass's.", "atoms_in_the_cell": {"As": 16, "Se": 26, "Te": 58}, "structure": {"method": "A learned potential's quench, last relaxed in r²SCAN+rVV10 by our DFT code.", "cubic_cell_side_angstrom": 15.016, "positions_angstrom": {"As": [[8.52, 2.21, 9.88], [14.33, 5.43, 5.67], [10.42, 0.6, 2.02], [14.22, 2.95, 12.49], [2.75, 6.9, 7.53], [13.8, 0.5, 0.73], [12.36, 8.64, 13.64], [11.79, 5.75, 12.05], [2.54, 14.82, 2.12], [7.62, 13.42, 3.08], [7.78, 9.29, 10.67], [5.93, 1.6, 12.15], [12.44, 6.52, 8.84], [10.12, 13.65, 6.69], [1.68, 11.58, 12.09], [10.84, 10.38, 12.57]], "Se": [[3.67, 10.33, 12.54], [11.98, 12.05, 6.73], [8.19, 12.13, 6.86], [7.31, 14.7, 12.18], [3.24, 14.19, 14.94], [13.36, 7.61, 11.73], [1.24, 4.11, 12.86], [3.52, 12.95, 3.33], [10.89, 2.4, 10.03], [1.74, 12.19, 4.69], [0.23, 10.33, 13.61], [10.2, 9.55, 10.46], [12.37, 12.01, 11.73], [10.39, 6.06, 10.01], [3.64, 4.69, 7.79], [7.75, 3.23, 11.96], [8.09, 0.22, 1.51], [14.81, 13.52, 1.58], [9.82, 12.73, 3.34], [0.51, 10.42, 10.31], [14.87, 1.47, 9.9], [5.46, 1.95, 14.59], [0.46, 6.73, 8.12], [10.63, 6.95, 13.76], [11.57, 14.76, 0.03], [7.41, 6.99, 11.38]], "Te": [[2.21, 9.66, 4.33], [11.82, 8.88, 7.77], [4.5, 10.18, 9.72], [9.88, 2.35, 4.89], [3.59, 13.99, 10.7], [3.49, 7.62, 10.07], [4.36, 5.63, 13.44], [1.29, 11.34, 8.07], [2.26, 6.45, 4.08], [7.39, 9.39, 13.27], [13.5, 0.06, 3.97], [10.63, 3.23, 13.74], [8.5, 8.2, 6.9], [4.93, 10.13, 0.74], [5.83, 7.81, 6.14], [8.81, 11.6, 14.21], [14.07, 8.36, 1.94], [12.19, 1.34, 6.08], [0.12, 4.01, 9.13], [9.67, 3.18, 1.26], [8.3, 4.28, 8.23], [1.72, 0.42, 8.48], [14.91, 0.43, 13.27], [9.79, 13.44, 9.29], [2.46, 1.5, 14.06], [11.05, 6.78, 4.16], [3.61, 1.23, 5.41], [7.79, 0.77, 5.81], [4.14, 4.29, 3.35], [5.7, 14.46, 8.91], [13.19, 3.93, 14.68], [1.13, 5.85, 1.61], [6.43, 12.51, 0.75], [6.25, 2.92, 6.83], [8.98, 10.37, 5.14], [12.18, 10.53, 2.09], [4.83, 1.1, 2.92], [6.27, 4.34, 14.97], [9.98, 8.72, 2.29], [2.89, 7.36, 0.02], [5.88, 5.95, 9.57], [5.49, 12.67, 12.33], [7.39, 6.91, 2.18], [2.59, 4.2, 10.36], [0.26, 2.46, 3.38], [12.96, 8.41, 5.33], [14.8, 13.59, 7.68], [5.67, 8.9, 3.15], [11.31, 0.03, 10.97], [4.71, 10.21, 6.85], [13.55, 12.2, 14.03], [12.0, 4.87, 6.88], [13.26, 4.47, 3.3], [1.32, 9.91, 1.69], [6.65, 4.94, 4.24], [4.64, 13.84, 6.47], [0.57, 3.11, 6.16], [13.16, 12.07, 4.46]]}}, "density": {"method": "The volume that VASP's r²SCAN+rVV10 gave after the learned potential's quench.", "known_error": "It was about 4% under the measured density in 32 chalcogenide glasses and films.", "g_per_cm3": 5.22}, "thermal_conductivity": {"method": "Calculated by the harmonic theory of Allen and Feldman, in r²SCAN+rVV10 without spin, by our plane-wave PAW DFT code. That relaxed the cell's atoms again at its volume, to 0.003 eV/Å, and found its force constants by perturbation theory, at 300 eV and Γ. They were interpolated to 4×4×4 wavevectors, with the long-ranged forces of the Born charges. A mode's diffusivity sums its couplings to the others by the heat flux, and we gave that sum's delta function a Gaussian's standard deviation of 0.29 meV, which is four spacings of the lower half of the modes. The modes have Bose–Einstein statistics, and the structure is frozen at every temperature. Anharmonicity, the long free paths of sound waves, any electrons' heat and a film's interfaces are left out.", "known_error": "It usually reads low, and it failed its check on changes. For about 35 chalcogenide glasses and films at room temperature, it gave a median of about 0.75 of the measured value, and 0.6 to 1.15 for eight in ten. Most bulk selenides read about 0.7, as did Ge₂Sb₂Te₅, the best-measured film, while one laboratory's films and two Te-rich glasses mostly read high. It followed the changes among bulk Ge–Ga–Se glasses, but among like tellurides it did worse than assuming none. Other temperatures are unchecked, and many such glasses soften or crystallise below 600 K.", "at_300_k_w_per_m_k": 0.134, "along_x_y_and_z_at_300_k_w_per_m_k": [0.133, 0.143, 0.127], "by_temperature_w_per_m_k": {"100 K": 0.126, "150 K": 0.131, "200 K": 0.133, "250 K": 0.134, "300 K": 0.134, "400 K": 0.134, "500 K": 0.135, "600 K": 0.135}}, "dielectric_response": {"method": "Perturbation theory in r²SCAN+rVV10 by our DFT code, on one shifted k-point, with the ions' part from the harmonic modes at Γ. One soft mode can dominate that part in a cell.", "known_error": "These weren't checked against measurements, and defect levels in a quenched cell's gap can inflate them. In 99 chalcogenide cells the electronic constant was a median 6% above that of a method in VASP, and the static one 9%. In this cell, the program warned that the k-points may be too few for this response.", "electronic_dielectric_constant": 16.5, "static_dielectric_constant": 34.5, "mean_born_charges_e": {"As": 1.92, "Se": -1.75, "Te": 0.26}}, "run_times": ["r²SCAN+rVV10 relaxation, perturbation theory with a field and Allen–Feldman sums in our DFT code (100 atoms): 3,246 s on 16 vCPUs (AMD EPYC)."]}